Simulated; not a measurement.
{"formula": "Ba2GaNbO6", "space_group": "Fm-3m", "property": "elastic stiffness", "method": {"name": "r²SCAN, from the stresses under strains of about 1% with the atoms relaxed, at 0 K", "program": "dft", "known_error": "In our tests of r²SCAN on semiconductors and insulators without moments, the bulk modulus was typically 6% from the measured one (167 crystals), and the shear modulus 4%, mostly too high (57)."}, "notes": ["The constants are the independent ones, in Voigt's notation.", "The first three moduli are a polycrystal's, as Hill's means of Reuss's and Voigt's bounds, and they give the sound speeds and the Debye temperature. The hydrostatic bulk modulus is a single crystal's, in the limit of zero pressure. The minimum conductivity is Cahill's estimate of what vibrations alone would carry in the same solid fully disordered, at high temperature, and isn't the crystal's.", "An elastically stable crystal can still have unstable vibrations.", "The remaining notes are on the crystal's structure and ground state.", "In a wide-gap oxide of Ti, V, Nb, Ta, Mo or W, the gap in r²SCAN is typically 0 to 15% below the measured edge of absorption, by our tests."], "values": {"bulk_modulus_GPa": 169, "shear_modulus_GPa": 92.2, "young_modulus_GPa": 234, "poisson_ratio": 0.27, "elastically_stable": true, "elastic_constants_GPa": {"C11": 254, "C12": 127, "C44": 118}, "density_g_per_cm3": 6.76, "hydrostatic_bulk_modulus_GPa": 169, "bulk_modulus_bounds_GPa": [169, 169], "shear_modulus_bounds_GPa": [88.0, 96.5], "universal_anisotropy_index": 0.48, "bulk_over_shear_modulus": 1.84, "young_moduli_along_x_y_z_GPa": [169, 169, 169], "linear_compressibilities_along_x_y_z_per_TPa": [1.97, 1.97, 1.97], "longitudinal_sound_speed_km_per_s": 6.58, "transverse_sound_speed_km_per_s": 3.7, "mean_sound_speed_km_per_s": 4.11, "debye_temperature_K": 519, "minimum_lattice_thermal_conductivity_W_per_m_K": 1.4}, "structure": {"cell": {"a": 8.064}, "sites": [["Ba", "8c", 0.25, 0.25, 0.25], ["Ga", "4a", 0, 0, 0], ["Nb", "4b", 0.5, 0.5, 0.5], ["O", "24e", 0.2516, 0, 0]], "relaxed_in": "r²SCAN", "starting_structure": "a calculated one from the Alexandria database"}, "ground_state": {"method": "r²SCAN", "program": "dft", "energy_above_hull_meV_per_atom": 0, "magnetic_order": "none"}, "run_times": {"this_property": ["r²SCAN relaxation in a fixed cell for the elastic constants, 2 runs (10 atoms, 5×5×5 k-mesh, 4 steps): 16 to 19 s each on 4 vCPUs (AMD EPYC)."]}}